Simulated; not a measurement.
{"formula": "AuInAl", "space_group": "P4/nmm", "property": "orbital make-up of the electronic states", "method": {"name": "r²SCAN, with Löwdin's projections of the states", "program": "our DFT code", "known_error": "In our tests on 61 crystals, our DFT code and VASP agreed within 0.05 eV on a centre and 1 point on a share nine times in ten, but another choice of orbitals often changes a share by 10 to 60% of itself, and typically moves a centre by 0.1 eV, or by 0.3 for an early metal's d and 0.7 for a metal's p."}, "notes": ["Our DFT code projects the states on free atoms' orbitals, made orthogonal by Löwdin's method, and our own script averages over energy, so counts and shares are approximate.", "A shell's centre is the mean energy of the middle 80% of its filled states, over all its element's atoms, and its marks are the means around their 10% and 90% points. Its count includes its share of the bonds, so a formally empty shell has one too.", "Energies are from the Fermi level, and states are counted down to −12 eV, or −17 for In 5s, In 5p and Al 3p. A shell may have gaps between its marks, so its centre is a mean and needn't be a level. Weight in a distant band can pull a mark far out, and the centre too.", "Densities of states are of both spins, and are converged to about 5%, except beside narrow peaks and in dips. Those at the Fermi level are averaged over about 0.1 eV, so beside a steep edge they take in its tail.", "The rest of the states lies in shells that aren't named, such as most elements' outer s, or in no orbital, as between the atoms. Most metals' empty p shells aren't projected on, so their neighbours' counts and shares take in part of that weight.", "These states are calculated without spin–orbit coupling, which would split Au 5d and In 5p."], "structure": {"origin_choice": 2, "cell": {"a": 4.422, "c": 6.325}, "sites": [["Au", "2c", 0.25, 0.25, 0.2855], ["In", "2a", 0.75, 0.25, 0], ["Al", "2b", 0.75, 0.25, 0.5]], "relaxed_in": "r²SCAN", "starting_structure": "a calculated one from the Open Quantum Materials Database"}, "values": {"filled_shells": {"Au 5d": {"electrons_per_atom": 9.5, "centre_eV": -5.92, "lower_mark_eV": -6.9, "upper_mark_eV": -4.8}, "In 5s": {"electrons_per_atom": 1.1, "centre_eV": -5.9, "lower_mark_eV": -9.3, "upper_mark_eV": -1.8}, "In 5p": {"electrons_per_atom": 2.1, "centre_eV": -3.61, "lower_mark_eV": -8.1, "upper_mark_eV": -0.6}, "Al 3p": {"electrons_per_atom": 2.1, "centre_eV": -3.92, "lower_mark_eV": -7.9, "upper_mark_eV": -0.7}}, "states_at_the_fermi_level_per_eV_per_atom": 0.28, "mean_states_per_eV_per_atom_in_ranges_from_the_fermi_level": {"−1.5 to 0 eV": 0.34, "−0.3 to 0 eV": 0.31, "0 to 0.3 eV": 0.26, "0 to 1.5 eV": 0.24}, "shares_at_the_fermi_level_percent": {"In 5p": 38, "Al 3p": 33, "Au 5d": 6, "In 5s": 6, "the rest": 17}, "states_at_the_fermi_level_per_eV_per_atom_of_its_element": {"Au 5d": 0.051, "In 5s": 0.051, "In 5p": 0.32, "Al 3p": 0.28}}, "ground_state": {"method": "r²SCAN", "program": "our DFT code", "energy_above_hull_meV_per_atom": 22, "magnetic_order": "none"}, "notes_on_the_results": {"notes": ["Within 1.5 eV of the Fermi level the density of states, per eV and atom and averaged over about 0.1 eV, is highest (0.37) at the lower end of that range. Within 1.5 eV of the Fermi level it is lowest (0.22) at +1.20 eV."]}, "run_times": {"this_property": ["Our DFT code, r²SCAN single point with density of states (6 atoms, 384 k-points, 2,475-point k-mesh for the density of states): 31 s on 4 vCPUs (AMD EPYC)."]}}